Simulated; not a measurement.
{"formula": "RhCuSn4", "space_group": "I4/mcm", "property": "optical response and colour of a metal", "method": {"name": "r²SCAN", "program": "dft", "known_error": "In our tests on 21 metals, its reflectance near 633 nm missed the measured one by 4 percentage points in the median, but by 19 to 28 in copper, TiN and AuAl₂, and in an earlier test by 38 in VN."}, "notes": ["The spectrum is that of independent particles, without local fields or spin–orbit coupling. The free electrons' damping isn't calculated, but taken as 0.1 eV. The transitions between bands are smeared by 0.1 eV, and their lifetimes, which would smooth peaks and dips, are left out.", "A reflectance is a flat surface's at normal incidence, and the colour is that of its mirror reflection in daylight. They and ε are means over polarisations. The film is free-standing and has that mean ε, and the sunlight is AM1.5G. The sphere is far smaller than the wavelength, and a value for a range is a mean over photon energy.", "The lowest plasmon is taken as the first energy at which ε₁ rises through zero with an ε₂ under 2, or under 5 if that zero is sharp. The strongest peak of energy loss can lie far higher. Over 8 eV ε₁ often grazes zero, so the plasmon can be many eV wide, and another zero could have counted. Its energy hasn't been tested against measurement.", "The remaining notes are on the crystal's structure and ground state.", "r²SCAN puts grey tin, the reference for Sn, about 0.1 eV per atom too far below white tin, the metal (against the real difference in Mehl et al., arXiv:2010.07168). So a metal's formation energy can be about 0.1 eV too high for each Sn atom, as our fit to measured intermetallics also finds, with a wide scatter. That changes its energy above the hull only where elemental Sn is a competing phase."], "structure": {"cell": {"a": 6.607, "c": 11.2}, "sites": [["Rh", "4a", 0, 0, 0.25], ["Cu", "4c", 0, 0, 0], ["Sn", "16l", 0.1596, 0.6596, 0.133]], "relaxed_in": "r²SCAN", "starting_structure": "a calculated one from the Alexandria database"}, "values": {"unscreened_plasma_energy_of_free_electrons_eV": 3.03, "least_unscreened_plasma_energy_over_polarisations_eV": 2.68, "polarisation_of_plasmon_and_onset": "along c", "lowest_plasmon_eV": 14.0, "interband_onset_eV": null, "reflectance_percent": {"450 nm": 62, "550 nm": 62, "633 nm": 63, "650 nm": 64}, "permittivity_at_633_nm": {"ε1": -3.8, "ε2": 32}, "interband_ε2": {"0.5 eV": 47, "0.75 eV": 48, "1 eV": 57, "1.25 eV": 46, "1.5 eV": 43, "2 eV": 30, "3 eV": 19, "5 eV": 9.1}, "plasmonic_quality_−ε1/ε2_at_633_nm": 0.12, "colour_CIELAB": {"L*": 83, "a*": 1, "b*": 0, "C*": 1}, "sunlight_absorbed_by_an_opaque_piece_percent": 36, "daylight_through_a_10_nm_film_percent": 15, "width_of_hyperbolic_range_eV": 0.0, "absorption_of_a_small_sphere_in_water_um2_per_um3": {"400 to 700 nm": 11, "700 to 1350 nm": 2.9}, "mean_interband_ε2_from_800_to_2500_nm": 48}, "ground_state": {"method": "r²SCAN", "program": "dft", "energy_above_hull_meV_per_atom": 79, "magnetic_order": "none"}, "notes_on_the_results": {"notes": ["The free electrons' plasma energy is 3.03 eV (2.7 across c and 3.6 along c). The plasmon is given for light polarised along c, where the crystal conducts best. That polarisation's ε₁ first rises through zero at 0.67 eV, but with an ε₂ of 62 that is too damped to count as a plasmon. The lowest zero that is sharp, or has little loss, is the plasmon at 14.00 eV.", "Up to 8 eV, the mean ε₂ of the transitions between bands has a local peak of 60 at 0.9 eV. For light polarised along c, the ε₂ of the transitions between bands is already over 1 at 0.3 eV, the lowest energy that is looked at, so no onset is given. A clear window, in which it stays under 1 just above the plasmon, is looked for only where the plasmon lies under 5 eV.", "At 633 nm, by axis, ε is 1.4 + 32i across c and −14 + 30i along c. Depending on the polarisation, it reflects 60% across c and 69% along c, a contrast of 9 points.", "The absorption of a small sphere of it in water has no strong, clear peak between 0.5 and 5 eV, but rises to 51 μm² per μm³ by 5 eV. The sphere's plasmon needs ε₁ near −3.5 and a small ε₂.", "From 0.90 eV to 2.46 eV, ε₁ is negative for one polarisation and positive for another, and that is the widest of several such stretches. But to count as hyperbolic it has to be larger in size than ε₂ in both, and no such range is 0.05 eV wide. Within that stretch it comes nearest at 1.12 eV, where ε is 19 + 48i across c and −16 + 58i along c."]}, "run_times": {"this_property": ["r²SCAN single point with independent-particle optics (12 atoms, 245 k-points, 175 bands, k·p interpolation between the k-points): 4.1 min on 4 vCPUs (Intel Xeon)."]}}